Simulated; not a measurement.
{"formula": "In2GeS", "space_group": "I-42d", "property": "Raman spectrum", "method": {"name": "harmonic modes at Γ, from force constants by displacements in r²SCAN+rVV10, and Born charges and Raman tensors by perturbation theory in r²SCAN, with Placzek's formula for a powder's areas at 532 nm and 300 K, off resonance", "program": "The DFT code, with our own scripts for the modes, their symmetries and their areas", "known_error": "In our tests on 40 insulators, half of 110 measured Raman lines were met within 1.4%, and nine in ten within 7%."}, "notes": ["Strongest means of largest area. Widths aren't calculated, and a narrow line may stand taller.", "Only a few kinds of bond are examined in naming a mode's motion, so it may also stretch others."], "caution": "Some of these results are doubtful; see the notes after them.", "structure": {"cell": {"a": 5.979, "c": 12.264}, "sites": [["In", "8d", 0.2425, 0.25, 0.125], ["Ge", "4a", 0, 0, 0], ["S", "4b", 0, 0, 0.5]], "relaxed_in": "r²SCAN+rVV10", "starting_structure": "a calculated one from the Alexandria database"}, "values": {"lines_allowed_by_symmetry": 13, "strongest_line_cm-1": null, "strongest_line_percent_of_area": null, "strongest_line_efficiency_1e-9_per_cm_per_sr": null, "total_efficiency_1e-9_per_cm_per_sr": null, "lines": [{"frequency_cm-1": 50, "symmetry": "E", "area_percent_of_strongest": null, "kinetic_energy_and_motion": "In 76%, Ge 20%"}, {"frequency_cm-1": 61, "symmetry": "E", "area_percent_of_strongest": null, "kinetic_energy_and_motion": "In 83%"}, {"frequency_cm-1": 76, "symmetry": "B2", "area_percent_of_strongest": null, "kinetic_energy_and_motion": "In 80%, Ge 15%"}, {"frequency_cm-1": 79, "symmetry": "B1", "area_percent_of_strongest": null, "kinetic_energy_and_motion": "In 79%, Ge 19%"}, {"frequency_cm-1": 141, "symmetry": "A1", "area_percent_of_strongest": null, "kinetic_energy_and_motion": "In 100%"}, {"frequency_cm-1": 205, "symmetry": "E", "area_percent_of_strongest": null, "kinetic_energy_and_motion": "Ge 71%, S 20%; stretches In–Ge"}, {"frequency_cm-1": 212, "symmetry": "B2", "area_percent_of_strongest": null, "kinetic_energy_and_motion": "S 86%; stretches In–S"}, {"frequency_cm-1": 220, "symmetry": "B1", "area_percent_of_strongest": null, "kinetic_energy_and_motion": "Ge 51%, S 43%; stretches In–Ge"}, {"frequency_cm-1": 229, "symmetry": "E", "area_percent_of_strongest": null, "kinetic_energy_and_motion": "S 56%, In 27%, Ge 17%; stretches In–S"}, {"frequency_cm-1": 230, "symmetry": "B1", "area_percent_of_strongest": null, "kinetic_energy_and_motion": "S 55%, Ge 30%, In 15%; stretches In–S"}, {"frequency_cm-1": 234, "symmetry": "E", "area_percent_of_strongest": null, "kinetic_energy_and_motion": "S 68%, Ge 16%, In 16%; stretches In–S"}, {"frequency_cm-1": 248, "symmetry": "B2", "area_percent_of_strongest": null, "kinetic_energy_and_motion": "Ge 63%, In 37%; stretches In–Ge"}, {"frequency_cm-1": 251, "symmetry": "E", "area_percent_of_strongest": null, "kinetic_energy_and_motion": "Ge 40%, S 39%, In 20%; stretches In–Ge and In–S"}], "optical_modes_by_where_symmetry_allows_them": {"Raman": "A1 + 3B1", "Raman and infrared": "3B2 + 6E", "neither Raman nor infrared": "2A2"}, "mean_electronic_permittivity": 11.93}, "ground_state": {"method": "r²SCAN+rVV10", "program": "dft", "energy_above_hull_meV_per_atom": 33, "magnetic_order": "none"}, "notes_on_the_results": {"notes": ["In r²SCAN+rVV10 the least direct gap is only 0.40 eV, under our limit of 0.7 eV, below which a response of third order depends strongly on the gap, and may not be converged. So the lines' areas are unsettled, and nothing that rests on them counts as a value.", "Its lines under 50 cm⁻¹ aren't counted among the strongest, in the shares or in the efficiencies. They lie close to the laser's own line, and their areas go nearly as the inverse square of an unsure frequency. As calculated, and in percent of the strongest line above 50 cm⁻¹, the area is 2 at 50 cm⁻¹.", "By the unsettled areas, the line of largest area above 50 cm⁻¹, at 141 cm⁻¹ and of symmetry A1, has an efficiency of 33320 × 10⁻⁹ per cm and steradian, and 47% of the area of all the transverse lines above 50 cm⁻¹. Together, they have 71465 × 10⁻⁹ per cm and steradian.", "In the vibration at 141 cm⁻¹, with the largest move of an atom taken as 0.1 Å, the first-order changes of length include +0.06 Å for In–Ge (2.59 Å long) and −0.06 Å for In–S (2.64 Å long).", "With a least direct gap of only 0.40 eV in r²SCAN+rVV10, the Raman strengths are rough, and in our test a gap of 1.2 eV gave ZnO the wrong strongest line. They grow fast as a gap narrows, so any error in the gap shows in them, and a laser of 2.33 eV that is near the real gap, or above it, gives other strengths, by resonance.", "Polar modes are given at their transverse frequencies, with only the Raman area that is scattered within about 15 cm⁻¹ of those. Their longitudinal and oblique waves scatter at other frequencies, up to 273 cm⁻¹, and are left out of the lines, the total and the shares.", "A separate calculation of its harmonic spectrum, by frozen waves, found no imaginary mode at its own wavevectors.", "The remaining notes are on the crystal's structure and ground state.", "In r²SCAN+rVV10, a gap as narrow as this crystal's is often half the real one, or less."]}, "run_times": {"this_property": ["r²SCAN+rVV10 finite-difference Γ-point phonons with their ground state (8 atoms, 200 k-points): 54 s on 16 vCPUs (AMD EPYC).", "r²SCAN DFPT permittivity and Born charges with their ground state (8 atoms, 200 k-points, further k-points of its own for the field's response): 33 s on 16 vCPUs (AMD EPYC).", "r²SCAN DFPT Raman tensors and χ⁽²⁾ with their ground state (8 atoms, 4×4×4 k-mesh, 7×7×7 k-mesh for the density and further k-points of its own for the field's response): 12 min on 16 vCPUs (AMD EPYC).", "Together these used 3.5 vCPU-hours."]}}